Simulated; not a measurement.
{"formula": "V12ZnAl3", "space_group": "Pmmm", "property": "relaxed structure and formation energy", "method": {"name": "r²SCAN", "program": "dft", "known_error": "On magnetic metals in our tests, it missed measured formation enthalpies by 0.08 eV per atom and volumes by 2% on average. Its competing phases and elements may have used any of our builds. Put on one zero, their energies agreed within 0.13 meV per atom in nine of ten, but about one magnetic run in fifty ended in another state."}, "notes": ["A learned potential took the relaxation's first steps, and DFT finished it. No distortion of lower symmetry was looked for, except any that an order of spins or orbitals brings, so the crystal may be unstable against one.", "The hull is built from a list of measured and predicted phases of these elements, in the same method. Most of those were relaxed by a learned potential and then loosely by DFT, which in a few left the potential's cell as it was.", "In our tests the cohesive energies of 22 transition metals missed by 0.4 eV per atom on average, and a compound carries its elements' errors in proportion.", "The states at the Fermi level are averaged over about 0.1 eV.", "A label such as V1 counts that element's sites, in the structure's order.", "The formation energy is relative to bcc V, hcp Zn and fcc Al.", "Our list of phases has no other structure of this formula, so none was compared.", "r²SCAN can give a metal moments that are too large, or that the real one lacks, and can choose the wrong order."], "values": {"formation_energy_eV_per_atom": -0.128, "energy_above_hull_meV_per_atom": 92, "cohesive_energy_eV_per_atom": 4.4, "band_gap_eV": 0.0, "states_at_fermi_level_per_eV_per_atom": 1.02, "unenhanced_sommerfeld_coefficient_mJ_per_K2_per_mol_of_atoms": 2.4, "density_g_per_cm3": 5.77, "volume_Å3_per_atom": 13.63, "magnetic_order": "ferromagnetic", "kind_of_order_is_decided_in_this_method": true, "net_moment_μB_per_formula_unit": 7.69, "dimensions_of_bonding": 3, "is_polar": false, "nearest_neighbours_Å": {"V–V": 2.36, "V–Al": 2.65, "V–Zn": 2.66}, "neighbours": {"V1 and V3": "10 V (2 at 2.36 to 2.39 and 8 at 2.92 to 2.93 Å), 2 Zn at 2.66 to 2.67 Å and 2 Al at 2.68 Å", "V2 and V4": "10 V (2 at 2.37 to 2.46 and 8 at 2.91 to 2.94 Å) and 4 Al at 2.65 to 2.69 Å", "V5": "10 V (2 at 2.39, 2 at 2.91 and 6 at 2.93 Å), 3 Al at 2.67 Å and 1 Zn at 2.68 Å", "Zn": "12 V (4 at 2.66, 4 at 2.67 and 4 at 2.68 Å) [icosahedron]", "Al1 and Al2": "12 V at 2.65 to 2.69 Å [icosahedron]"}, "lowest_mixture_of_other_formulas": [{"formula": "V3Al", "space_group": "Fm-3m", "share_of_atoms": 0.75, "formation_energy_eV_per_atom": -0.278, "structure_is_from": "our own calculations"}, {"formula": "V2Zn", "space_group": "Fmmm", "share_of_atoms": 0.188, "formation_energy_eV_per_atom": -0.064, "structure_is_from": "Alexandria"}, {"formula": "V", "share_of_atoms": 0.062}], "energy_above_that_mixture_meV_per_atom": 92}, "structure": {"cell": {"a": 4.771, "b": 4.779, "c": 9.567}, "sites": [["V", "2i", 0.2492, 0, 0], ["V", "2j", 0.2495, 0, 0.5], ["V", "2r", 0, 0.5, 0.1234], ["V", "2r", 0, 0.5, 0.3712], ["V", "4v", 0.5, 0.2497, 0.2504], ["Zn", "1f", 0.5, 0.5, 0], ["Al", "1h", 0.5, 0.5, 0.5], ["Al", "2q", 0, 0, 0.2506]], "relaxed_in": "r²SCAN", "before_relaxation": {"source": "a calculated one from the Alexandria database", "space_group": "Pmmm", "cell": {"a": 4.784, "b": 4.802, "c": 9.596}, "sites": [["V", "2i", 0.2516, 0, 0], ["V", "2j", 0.2472, 0, 0.5], ["V", "2r", 0, 0.5, 0.1225], ["V", "2r", 0, 0.5, 0.3701], ["V", "4v", 0.5, 0.2501, 0.2493], ["Zn", "1f", 0.5, 0.5, 0], ["Al", "1h", 0.5, 0.5, 0.5], ["Al", "2q", 0, 0, 0.2496]]}}, "run_times": {"relaxation_and_ground_state": ["The learned potential PET-OMat, first guess at the structure, which DFT may not use (16 atoms): 8 s on 4 vCPUs (AMD EPYC).", "r²SCAN single point, 2 runs (16 atoms): 14 s (196 k-points, light settings) and 22 s (48 k-points, spin-polarised) on 4 vCPUs (AMD EPYC).", "r²SCAN single point, 13 runs (16 atoms): from 12 s (196 k-points, spin-polarised, light settings) to 30 s (448 k-points, spin-polarised) on 16 vCPUs (AMD EPYC), summing to 3.3 min.", "r²SCAN relaxation, 2 runs (16 atoms, 180 k-points): 22 s (9 steps) and 29 s (spin-polarised, 5 steps) on 16 vCPUs (AMD EPYC).", "r²SCAN single point with band energies (16 atoms, 448 k-points, bands at 195 k-points, spin-polarised): 56 s on 16 vCPUs (AMD EPYC).", "Together these used 84 vCPU-minutes."]}}